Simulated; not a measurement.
{"property": "formation energy and charge levels of a defect in a 2D semiconductor or insulator", "host": "monolayer MoSe₂ (2H)", "formula": "MoSe2", "defect": "Re on a site of Se", "symbol": "Re_Se", "series": ["Atoms on a site of Se, in monolayer MoSe₂, with what is put in changing", "Monolayers with Re on the site of an anion, with the host changing"], "method": "Plane-wave PAW DFT in our DFT code, on a free-standing monolayer that repeats only in its plane, with no symmetry and no vibrations. r²SCAN+rVV10 made 88 rough relaxations in a cell of 48 sites at one k-point, from different sites, remade bonds, random moves and net spins, and from the lowest neutral shapes among 120 relaxations in a learned potential. The search had no starts from the learned potential PET-MAD. In 3,051 other cases its starts gave a neutral form over 0.1 eV (4% of a typical gap) below the other first starts' in 1.0%, and such a form of another defect in 2.4%. That test covered only neutral states. r²SCAN+rVV10 relaxed the lowest few at each charge in the main cell of 108 sites at Γ, and HSE06, which has no dispersion here, relaxed the lowest few of those, and each charge's shape at the next. r²SCAN+rVV10 also tried HSE06's lowest. rev-vdW-DF2 relaxed only r²SCAN+rVV10's lowest, or failing that HSE06's. Each of these three functionals has its own lattice, which is held. Forces were brought under 0.025 eV/Å. The charges from −2 to +2 were tried. The screened hybrid is a single point on HSE06's structure. It is r²SCAN with a share of exact exchange that follows the sheet's calculated screening, from 6% at short range to 100% at long range. Spin–orbit coupling is only in the values that name it, which are single points with any moment along the normal. Each listed charge's lowest state in the main cell was tested by our DFT code's search for lower electronic states. A charged cell is corrected to a lone defect by our own form of the dielectric-slab correction (after Komsa and others, Phys. Rev. X 4, 031044), with r²SCAN+rVV10's static polarisabilities and the far atoms' potentials.", "lab_check_and_known_error": "This kind missed its lab check for levels, sites and ionisation energies, and passed it for the type of doping. The levels were measured by tunnelling in Mo and W dichalcogenides on substrates, while these sheets are free, and are themselves uncertain by 0.1 to 0.35 eV. With spin–orbit shifts added, HSE06's one-electron levels missed 21 measured depths by 0.30 eV on average (14% of the gap, against a mark of 10%), mostly by being shallower, and ordered 87% of clearly different pairs rightly. Its charge transition levels missed 12 by 0.29 eV (15%), the screened hybrid's by 0.27 (14%), and both ordered only 55% rightly. HSE06 had the measured type of doping in 24 of 26 cases, and the site, shape or spin in 10 of 14, some of them measured on thicker crystals, and two hosts' ionisation energies missed by 3% on average. Before doubtful measurements were set aside those were 25 of 29, 10 of 15 and, for three hosts, 6%. No formation energy was checked against a measurement. In r²SCAN+rVV10, and mostly in Mo and W dichalcogenides, a cell about twice as large moved formation energies and levels by 0.02 eV on average (under 1% of the mean energy or gap), though a shallow carrier's can move by 0.2. In that functional VASP repeated 49 formation energies to 0.02 eV on average (0.7% of their mean size), and 99 levels to under 0.01 eV (0.3% of the gap). In 59 cases from across this kind, a search with three times the starts found an HSE06 state that was over 0.1 eV lower (4% of a typical gap) at 10 of 195 charges, by up to 0.85 eV, though at none in a Mo or W dichalcogenide.", "definitions": "A defect counts as named while its guests stay near their sites and no other atom leaves its own by most of a bond. Other defects of the same atoms, such as swaps, weren't searched in full. Charge transition levels are thermodynamic, between the lowest shapes and spins found at each charge, and include the weakly screened energy of charging a sheet in vacuum. Of the band gaps, only the screened hybrid's and G₀W₀'s have that energy too, so a level just beyond another method's edge (a negative depth) can be inside a free sheet's gap. The screened hybrid's depths can be a few tenths of an eV too large, as its gap is mostly wider than G₀W₀'s and lacks spin–orbit coupling. A substrate or a dielectric would narrow the gap, and make donors and acceptors shallower. A carrier spreads over the cell if its mean weight on the outer half of the atoms is over 60% of that on all. A charge that is only such a carrier isn't counted, and a method that doesn't hold a charge has no value for its levels. A defect that is positive at mid-gap acts as a donor, and one that is negative as an acceptor, while a neutral one may still be a deep trap. There two charges are given where a level lies within 0.1 eV, and a neutral defect's spread carrier counts as given up. The screening length is 2π times the in-plane polarisability. One-electron levels are Kohn–Sham eigenvalues above that method's valence band, aligned by the far atoms with no charge correction. They're among the ten bands on either side of the last filled one, less those that spread over the cell. Without spin or spin–orbit coupling each holds two electrons. HSE06's solid reservoirs have r²SCAN+rVV10's cells, which are scaled to its own minimum unless they hold layers, chains or molecules. In a limit that is rich in one of the host's elements, the monolayer sets the other's, and no further compound is considered. A method in which the monolayer is unstable against its elements has no such limits. Heights count from the bent sheet, and nearest atoms are in Å from the defect's middle, with z along the normal. Moments are Hirshfeld's. A small v is a vacancy.", "notes": ["HSE06 suits metals poorly, so its formation energies that rest on metallic Re are less sure, though the levels don't rest on that. In HSE06, r²SCAN+rVV10 and rev-vdW-DF2 that metal has a cohesion of about 6.8, 8.0 and 8.1 eV an atom.", "Re_Se(-1) has opposed moments in HSE06, which favours them, so it may be a broken-symmetry stand-in for the true spin state. Its largest moment is 1.7 μB there, and 1.5 in r²SCAN+rVV10.", "In HSE06 the level to the charge +2 lies well inside the valence band, and isn't listed.", "In r²SCAN+rVV10 the level to the charge -2 lies well inside the conduction band, and isn't listed.", "In HSE06 the charge +1 is stable over less than 0.15 eV, which is within the method's error."], "host_values": {"lattice_constants_Å": {"HSE06": [3.281], "r²SCAN+rVV10": [3.304], "rev-vdW-DF2": [3.304]}, "bonds_in_HSE06_Å": {"Mo–Se": [2.51]}, "band_gap_eV": {"HSE06": 1.98, "screened hybrid": 2.44, "r²SCAN+rVV10": 1.57, "rev-vdW-DF2": 1.49, "r²SCAN+rVV10 with spin–orbit coupling": 1.46, "G₀W₀ from r²SCAN, on HSE06's structure": 2.18}, "valence_band_from_the_vacuum_eV": {"HSE06": -5.72, "screened hybrid": -5.99, "r²SCAN+rVV10": -5.58, "rev-vdW-DF2": -5.53, "r²SCAN+rVV10 with spin–orbit coupling": -5.48}, "static_screening_length_in_r²SCAN+rVV10_Å": 49.5, "carriers_trapped_by_the_perfect_sheet": {"about": "In the same cells and methods, the sheet with no defect was searched for a pair of holes or of electrons that traps itself, from joined atoms and broken bonds, and in HSE06 for a single carrier, from a few distortions. A positive depth means that they are lower trapped than in the band, and a negative one that the state is metastable. No barrier to trapping was calculated, and none of this was checked against a measurement.", "states": [{"carriers": "an electron", "structure_in_HSE06": "No bond is made or broken. The largest moment is 0.53 μB, on Mo.", "transition": "(0/-1)", "below_the_conduction_band_eV": {"HSE06": -0.29, "screened hybrid": -0.07}}]}, "formation_energy_eV_per_formula_unit": {"HSE06": -2.31, "r²SCAN+rVV10": -2.05, "rev-vdW-DF2": -1.85}}, "formation_energy_when_neutral_eV": {"from hcp Re and solid Se (P3_121)": {"HSE06": 5.63, "r²SCAN+rVV10": 5.9, "rev-vdW-DF2": 5.91}, "on the two limits": "They are lower bounds, since a guest's own compounds with the host's elements may form first, which can raise them by several eV.", "Mo-rich, with Re from hcp Re": {"HSE06": 4.48, "r²SCAN+rVV10": 4.88, "rev-vdW-DF2": 4.99}, "Se-rich, with Re from hcp Re": {"HSE06": 5.63, "r²SCAN+rVV10": 5.9, "rev-vdW-DF2": 5.91}}, "charge_with_the_Fermi_level_at_mid_gap": {"HSE06": "0", "screened hybrid": "0", "r²SCAN+rVV10": "0", "rev-vdW-DF2": "0"}, "charges_stable_within_the_gap": {"HSE06": [1, 0, -1], "screened hybrid": [1, 0, -1]}, "charge_transition_levels": [{"transition": "(+1/0)", "from_the_vacuum_eV": {"HSE06": -5.66, "screened hybrid": -5.59, "r²SCAN+rVV10": -5.52, "rev-vdW-DF2": -5.32, "r²SCAN+rVV10 with spin–orbit coupling": -5.46}, "above_the_valence_band_eV": {"HSE06": 0.06, "screened hybrid": 0.39, "r²SCAN+rVV10": 0.06, "rev-vdW-DF2": 0.21, "r²SCAN+rVV10 with spin–orbit coupling": 0.02}, "below_the_conduction_band_eV": {"HSE06": 1.91, "screened hybrid": 2.04, "r²SCAN+rVV10": 1.51, "rev-vdW-DF2": 1.28, "r²SCAN+rVV10 with spin–orbit coupling": 1.44}}, {"transition": "(0/-1)", "from_the_vacuum_eV": {"HSE06": -4.08, "screened hybrid": -4.1, "r²SCAN+rVV10": -4.26, "rev-vdW-DF2": -4.43, "r²SCAN+rVV10 with spin–orbit coupling": -4.32}, "above_the_valence_band_eV": {"HSE06": 1.64, "screened hybrid": 1.88, "r²SCAN+rVV10": 1.32, "rev-vdW-DF2": 1.1, "r²SCAN+rVV10 with spin–orbit coupling": 1.16}, "below_the_conduction_band_eV": {"HSE06": 0.34, "screened hybrid": 0.55, "r²SCAN+rVV10": 0.25, "rev-vdW-DF2": 0.39, "r²SCAN+rVV10 with spin–orbit coupling": 0.3}}], "agreement_of_the_methods": "HSE06, r²SCAN+rVV10 and rev-vdW-DF2 agree on the sign of the formation energy from the elements, and span 0.28 eV, or 5% of the largest. HSE06, screened hybrid, r²SCAN+rVV10 and rev-vdW-DF2 agree on its charge at mid-gap. From the vacuum, the 4 functionals' (+1/0) levels span 0.34 eV, or 17% of HSE06's gap. From the vacuum, the 4 functionals' (0/-1) levels span 0.35 eV, or 18% of HSE06's gap.", "states": [{"charge": 1, "method": "HSE06", "net_spin_μB": 2, "structure": "One Re lies 0.14 Å inwards and 0.59 Å sideways from a site of Se, with 4 Mo at 2.44 (×2), 2.78 and 3.48 Å and 2 Se at 2.72 Å.", "largest_moments_μB": ["Re 1.65", "Mo -0.13", "Mo 0.10", "Mo 0.10", "Mo 0.06", "Mo 0.06", "Se 0.05"], "Bader_charges_e": ["Re +0.09"], "one_electron_levels_in_the_gap_eV": {"HSE06": ["0.03: up, filled, 53% on Mo, 26% on Se, 21% on Re", "1.05: up, empty, 45% on Mo, 37% on Re, 18% on Se", "1.78: up, empty, 63% on Mo, 23% on Se, 14% on Re", "1.86: up, empty, 72% on Mo, 22% on Se, 6% on Re", "1.95: up, empty, 70% on Mo, 24% on Se, 6% on Re", "1.22: down, empty, 53% on Mo, 26% on Se, 21% on Re", "1.54: down, empty, 51% on Mo, 29% on Re, 20% on Se", "1.71: down, empty, 37% on Mo, 33% on Se, 30% on Re"], "r²SCAN+rVV10 with spin–orbit coupling": ["0.06: filled", "0.57: empty", "0.69: empty", "0.97: empty", "1.08: empty", "1.26: empty", "1.38: empty"]}, "charge_correction_eV": 0.74, "nearest_atoms": ["Re 0.00 0.00 1.45", "Mo 2.04 1.18 -0.03", "Mo 0.57 -1.71 -0.19", "Mo -1.20 1.35 -0.19", "Se -1.06 -2.49 1.65", "Se -2.69 0.33 1.65", "Se 3.69 0.25 1.62", "Se 2.06 3.07 1.62", "Se 0.49 0.28 -1.79", "Se -1.13 3.15 1.56", "Se 2.16 -2.55 1.56", "Mo -2.74 -1.58 0.00"], "next_states_found": [{"higher_by_eV": {"HSE06": 0.01}, "net_spin_μB": 2, "structure": "One Re lies 0.33 Å sideways from a site of Se, with 3 Mo at 2.47 (×2) and 2.71 Å and 4 Se at 2.94 (×2) and 3.24 (×2) Å."}]}, {"charge": 0, "method": "HSE06", "net_spin_μB": 3, "structure": "One Re lies 0.11 Å outwards from a site of Se, with 3 Mo at 2.62 Å and 6 Se at 3.21 Å.", "largest_moments_μB": ["Re 2.86", "Mo -0.21", "Mo -0.21", "Mo -0.21", "Mo 0.15", "Mo 0.15", "Mo 0.15"], "Bader_charges_e": ["Re +0.15"], "one_electron_levels_in_the_gap_eV": {"HSE06": ["1.92: up, empty, 71% on Mo, 21% on Se, 8% on Re"], "r²SCAN+rVV10 with spin–orbit coupling": ["0.09 (×2): filled", "0.25: filled", "1.38: empty", "1.43: empty"]}, "nearest_atoms": ["Re 0.00 0.00 1.69", "Mo 0.00 -1.89 -0.13", "Mo -1.64 0.95 -0.12", "Mo 1.63 0.95 -0.13", "Se 3.20 -0.01 1.59", "Se 1.61 -2.77 1.59", "Se -1.61 -2.77 1.59", "Se 1.59 2.78 1.59", "Se -3.21 -0.01 1.59", "Se -1.60 2.78 1.59", "Se 0.00 0.00 -1.78"], "next_states_found": [{"higher_by_eV": {"HSE06": 0.25}, "net_spin_μB": 1, "structure": "One Re lies 0.39 Å inwards and 0.73 Å sideways from a site of Se, with 4 Mo at 2.37 (×2), 2.77 and 3.26 Å and 3 Se at 2.66 (×2) and 2.98 Å."}]}, {"charge": -1, "method": "HSE06", "net_spin_μB": 2, "structure": "One Re lies 0.37 Å inwards and 0.71 Å sideways from a site of Se, with 4 Mo at 2.39 (×2), 2.78 and 3.34 Å and 3 Se at 2.66 (×2) and 2.97 Å.", "largest_moments_μB": ["Re 1.70", "Mo 0.51", "Mo -0.33", "Mo -0.33", "Mo -0.16", "Mo 0.10", "Mo 0.10"], "Bader_charges_e": ["Re +0.07"], "one_electron_levels_in_the_gap_eV": {"HSE06": ["0.09: up, filled, 36% on Mo, 33% on Re, 31% on Se", "0.38: up, filled, 52% on Mo, 28% on Se, 19% on Re", "0.76: up, filled, 55% on Mo, 22% on Re, 22% on Se", "0.37: down, filled, 60% on Mo, 29% on Se, 11% on Re", "1.90: down, empty, 69% on Mo, 21% on Se, 9% on Re"], "r²SCAN+rVV10 with spin–orbit coupling": ["0.17: filled", "0.32: filled", "0.35: filled", "0.75: filled", "1.37: empty"]}, "charge_correction_eV": 0.71, "nearest_atoms": ["Re 0.00 0.00 1.23", "Mo 1.14 1.57 -0.17", "Mo -0.79 -1.77 -0.17", "Mo -2.15 1.24 -0.02", "Se 2.59 0.41 1.66", "Se 0.94 -2.45 1.66", "Se -0.53 0.30 -1.67", "Se -2.13 3.12 1.63", "Se -3.77 0.29 1.63", "Mo 2.70 -1.56 0.03", "Se 1.06 3.30 1.60", "Se -2.33 -2.57 1.60"], "next_states_found": [{"higher_by_eV": {"HSE06": 0.19}, "net_spin_μB": 0, "structure": "One Re lies 0.43 Å inwards and 0.82 Å sideways from a site of Se, with 4 Mo at 2.32 (×2), 2.83 and 3.15 Å and 3 Se at 2.62 (×2) and 3.02 Å."}, {"higher_by_eV": {"HSE06": 0.47}, "net_spin_μB": 4, "structure": "One Re lies 0.10 Å outwards and 0.07 Å sideways from a site of Se, with 3 Mo at 2.61 (×2) and 2.69 Å and 4 Se at 3.15 (×2) and 3.21 (×2) Å."}]}], "lowest_neutral_shapes_of_the_search": [{"method": "r²SCAN+rVV10, roughly, in the small cell", "above_the_lowest_eV": 0.0, "net_spin_μB": 3, "structure": "One Re lies on a site of Se, with 3 Mo at 2.59 Å and 6 Se at 3.22 (×2) and 3.25 (×4) Å."}, {"method": "r²SCAN+rVV10, roughly, in the small cell", "above_the_lowest_eV": 0.1, "net_spin_μB": 1, "structure": "One Re lies 0.39 Å inwards and 0.74 Å sideways from a site of Se, with 4 Mo at 2.38 (×2), 2.78 and 3.29 Å and 3 Se at 2.68 (×2) and 2.99 Å."}], "run_times": ["r²SCAN+rVV10 single point in our DFT code (48 atoms): 16 s on 4 vCPUs (AMD EPYC).", "r²SCAN+rVV10 rough relaxations of the search, up to eight in turn, in our DFT code, 21 runs (48 atoms): 165 to 2,680 s each on 4 vCPUs (AMD EPYC, AMD EPYC 9755, Intel Xeon).", "relaxations with a learned potential, and not DFT (48 atoms): 8 s on one shared H100.", "r²SCAN+rVV10 single point in our DFT code, 6 runs (108 atoms): 37 to 201 s each on 16 vCPUs (AMD EPYC, AMD EPYC 9755).", "r²SCAN+rVV10 relaxation in our DFT code, 15 runs (108 atoms): 125 to 785 s each on 16 vCPUs (AMD EPYC 9755, Intel Xeon 6975P-C).", "HSE06 single point in our DFT code (108 atoms): 18 s on one H200.", "HSE06 relaxation in our DFT code, 12 runs (108 atoms): 14 to 50 s each on one H100.", "HSE06 search for a lower electronic state in our DFT code, 7 runs (108 atoms): 40 to 143 s each on one H100.", "r²SCAN+rVV10 search for a lower electronic state in our DFT code, 6 runs (108 atoms): 330 to 2,358 s each on 16 vCPUs (AMD EPYC 9755, Intel Xeon 6975P-C).", "screened hybrid single point in our DFT code (108 atoms): 23 s on one H200.", "screened hybrid single point with a search for a lower electronic state in our DFT code, 4 runs (108 atoms): 94 to 132 s each on one H100.", "rev-vdW-DF2 single point in our DFT code (108 atoms): 30 s on 16 vCPUs (AMD EPYC).", "rev-vdW-DF2 relaxation with a search for a lower electronic state in our DFT code, 4 runs (108 atoms): 279 to 400 s each on 16 vCPUs (AMD EPYC 9755).", "r²SCAN+rVV10 spin–orbit single point in our DFT code (108 atoms): 14 s on one H200.", "r²SCAN+rVV10 spin–orbit single point with a search for a lower electronic state in our DFT code, 4 runs (108 atoms): 39 to 86 s each on one H100."]}